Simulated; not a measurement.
{"formula": "CsOsIrP2", "space_group": "I-4m2", "property": "relaxed structure and formation energy", "method": {"name": "r²SCAN", "program": "our DFT code", "known_error": "On compounds other than oxides and halides in our tests, it missed measured formation enthalpies by 0.06 eV per atom and volumes by 1.6% on average. Its competing phases and elements may have used any of our builds. Put on one zero, their energies agreed within 0.13 meV per atom in nine of ten, but about one magnetic run in fifty ended in another state."}, "notes": ["A learned potential took the relaxation's first steps, and DFT finished it. No distortion of lower symmetry was looked for, except any that an order of spins or orbitals brings, so the crystal may be unstable against one.", "The values with spin–orbit coupling rest on a further run, with no atom moved. All the others leave it out. In our tests on six compounds, our DFT code and VASP differed by 0.01 eV per atom on average in the coupling's effect on the formation energy.", "The hull is built from a list of measured and predicted phases of these elements, in the same method. Most of those were relaxed by a learned potential and then loosely by DFT, which in a few left the potential's cell as it was.", "In our tests the cohesive energies of 22 transition metals missed by 0.4 eV per atom on average, and a compound carries its elements' errors in proportion.", "The states at the Fermi level are averaged over about 0.1 eV.", "The formation energy is relative to bcc Cs, hcp Os, fcc Ir and black P (measured enthalpies usually start from red P or else from white P, which lies higher).", "Our list of phases has no other structure of this formula, so none was compared."], "values": {"formation_energy_eV_per_atom": -0.676, "energy_above_hull_meV_per_atom": 0, "cohesive_energy_eV_per_atom": 5.22, "band_gap_eV": 0.0, "states_at_fermi_level_per_eV_per_atom": 0.22, "unenhanced_sommerfeld_coefficient_mJ_per_K2_per_mol_of_atoms": 0.52, "density_g_per_cm3": 8.41, "volume_Å3_per_atom": 22.8, "magnetic_order": "none", "formation_energy_with_spin_orbit_eV_per_atom": -0.648, "band_gap_with_spin_orbit_eV": 0.0, "states_at_fermi_level_with_spin_orbit_per_eV_per_atom": 0.25, "dimensions_of_bonding": 3, "is_polar": false, "nearest_neighbours_Å": {"Ir–P": 2.33, "Os–P": 2.33, "Cs–P": 3.68}, "neighbours": {"Cs": "8 P at 3.68 Å [CsP₈ cube]", "Os": "4 P at 2.33 Å and 4 Ir at 2.82 Å [OsP₄ tetrahedron, angles 106 to 117°]", "Ir": "4 P at 2.33 Å and 4 Os at 2.82 Å [IrP₄ tetrahedron, angles 106 to 117°]", "P": "2 Os at 2.33 Å, 2 Ir at 2.33 Å and 4 Cs at 3.68 Å"}, "shortest_distances_of_other_pairs_Å": {"Cs–Cs": 3.98, "Os–Os": 3.98, "Ir–Ir": 3.98}, "lowest_mixture_of_other_formulas": [{"formula": "CsIr2P2", "space_group": "I4/mmm", "share_of_atoms": 0.5, "formation_energy_eV_per_atom": -0.771, "structure_is_from": "the Materials Project"}, {"formula": "CsOs2P2", "space_group": "I4/mmm", "share_of_atoms": 0.5, "formation_energy_eV_per_atom": -0.47, "structure_is_by_analogy": true}], "energy_above_that_mixture_meV_per_atom": -56}, "structure": {"cell": {"a": 3.983, "c": 14.376}, "sites": [["Cs", "2a", 0, 0, 0], ["Os", "2c", 0, 0.5, 0.25], ["Ir", "2d", 0, 0.5, 0.75], ["P", "4e", 0, 0, 0.3347]], "relaxed_in": "r²SCAN", "before_relaxation": {"source": "a calculated one from the Open Quantum Materials Database", "space_group": "I-4m2", "cell": {"a": 4.006, "c": 14.364}, "sites": [["Cs", "2a", 0, 0, 0], ["Os", "2c", 0, 0.5, 0.25], ["Ir", "2d", 0, 0.5, 0.75], ["P", "4e", 0, 0, 0.3358]]}}, "notes_on_the_results": {"notes": ["Through its 4 P, Os shares edges with 4 Ir, and corners with 4 Os (Os–P–Os 117°). Through its 4 P, Ir shares edges with 4 Os, and corners with 4 Ir (Ir–P–Ir 117°). That count leaves out Cs.", "The relaxed crystal is itself among the listed phases, one from OQMD.", "No lower state came from starting with parallel spins.", "Its electrons could fill whole bands, but these overlap the next by at least 1.34 eV."]}, "run_times": {"relaxation_and_ground_state": ["The learned potential PET-MAD, first guess at the structure, which DFT may not use (5 atoms): 15 s on 4 vCPUs (AMD EPYC).", "Our DFT code, r²SCAN single point, 5 runs (5 atoms): from 11 s (400 k-points, light settings) to 24 s (800 k-points) on 4 vCPUs (Intel Xeon), summing to 81 s.", "Our DFT code, r²SCAN relaxation (5 atoms, 400 k-points, 6 steps): 23 s on 4 vCPUs (Intel Xeon).", "Our DFT code, r²SCAN single point with band energies (5 atoms, 400 k-points, bands at 172 k-points): 26 s on 4 vCPUs (Intel Xeon).", "Our DFT code, r²SCAN single point with density of states (5 atoms, 243 k-points, 1,944-point k-mesh for the density of states): 21 s on 4 vCPUs (Intel Xeon).", "Our DFT code, r²SCAN+SOC single point with density of states (5 atoms, 243 k-points, 1,944-point k-mesh for the density of states): 10 s on 16 vCPUs (AMD EPYC).", "Together these used 14 vCPU-minutes."]}}